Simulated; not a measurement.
{"formula": "Ca2Zn3Ga", "space_group": "Cm", "property": "Bader charges", "method": {"name": "r²SCAN, with Bader's analysis of the density", "program": "our DFT code", "known_error": "In our tests on over 100 crystals, our DFT code's and VASP's mean charges of an element differed by 0.01 e in the median, and by about 0.3 e at most, in perchlorates, where our DFT code's match a calculation with all the electrons."}, "notes": ["A Bader charge is not an oxidation state: in a salt it's usually smaller, and in an alloy it also counts how the atoms share the space.", "Our own script averages the atoms' charges, and gives any maximum of the density on a bond between two like atoms of a non-metal or metalloid to those atoms.", "Electrons between the atoms, as in an electride, count as an atom's unless the density has a maximum there."], "values": {"mean_charges_e": {"Ca": 1.36, "Zn": -0.62, "Ga": -0.85}, "mean_basin_volumes_Å3": {"Ca": 14.5, "Zn": 23.2, "Ga": 25.9}}, "structure": {"cell": {"a": 10.524, "b": 4.453, "c": 7.29, "beta": 133.32}, "sites": [["Ca", "2a", 0, 0, 0], ["Ca", "2a", 0.0893, 0, 0.5924], ["Zn", "2a", 0.3797, 0, 0.5791], ["Zn", "2a", 0.3826, 0, 0.1856], ["Zn", "2a", 0.7097, 0, 0.0227], ["Ga", "2a", 0.709, 0, 0.4033]], "relaxed_in": "r²SCAN", "starting_structure": "a calculated one from the Materials Project"}, "ground_state": {"method": "r²SCAN", "program": "our DFT code", "energy_above_hull_meV_per_atom": 0, "magnetic_order": "none"}, "run_times": {"this_property": ["Our DFT code, r²SCAN single point with Bader charges (6 atoms, 768 k-points): 45 s on 4 vCPUs (AMD EPYC)."]}}